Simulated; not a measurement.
{"formula": "CdPSe2S", "space_group": "C2/m", "property": "band gap", "method": {"name": "HSE06, without phonons or spin–orbit coupling, but for the values that name the coupling", "program": "dft", "known_error": "In our tests on 150 semiconductors to which it gave 1 to 4 eV, HSE06 missed the measured gap by 0.3 eV on average, and was up to about 1 eV too narrow in ionic ones."}, "notes": ["HSE06's band edges were sought on its k-mesh, at points where the ground state's bands lie at or near their edges, and where its own levels pointed to a narrower gap. So a place that symmetry doesn't fix is usually taken from those bands, and is only rough.", "Coordinates of k are in the reciprocal axes of the conventional cell."], "values": {"band_gap_eV": 2.29, "gap_type": "indirect", "valence_top_at": "near k = (0.31, 1, −0.37)", "conduction_bottom_at": "Γ", "least_direct_gap_eV": 2.79, "least_direct_gap_at": "Γ", "band_gap_with_spin_orbit_eV": 2.28}, "structure": {"cell": {"a": 6.35, "b": 11.241, "c": 6.998, "beta": 105.96}, "sites": [["Cd", "4g", 0, 0.1674, 0], ["P", "4i", 0.4573, 0, 0.8326], ["Se", "8j", 0.2398, 0.3398, 0.2669], ["S", "4i", 0.2573, 0, 0.2435]], "relaxed_in": "r²SCAN+rVV10", "starting_structure": "a calculated one, made by putting other elements into a structure from the Materials Project or the Crystallography Open Database and relaxing it with the learned potential PET-OMat"}, "ground_state": {"method": "r²SCAN+rVV10", "program": "dft", "energy_above_hull_meV_per_atom": 1, "band_gap_eV": 1.76, "magnetic_order": "none"}, "notes_on_the_results": {"notes": ["The gap with spin–orbit coupling is HSE06's, less the 0.01 eV that the coupling takes from the gap in r²SCAN on this structure."]}, "run_times": {"this_property": ["HSE06 single point with band energies (10 atoms, 36 k-points, bands at 6 k-points): 15 s on 16 vCPUs (AMD EPYC).", "r²SCAN single point, 2 runs (10 atoms): 10 s (36 k-points) and 25 s (180 k-points) on 4 vCPUs (Intel Xeon).", "r²SCAN single point with band energies (10 atoms, 36 k-points, bands at 109 k-points): 12 s on 16 vCPUs (Intel Xeon).", "r²SCAN single point with band energies, 4 runs (10 atoms, 36 k-points): from 16 s (bands at 10 k-points) to 21 s (bands at 27 k-points) on 4 vCPUs (Intel Xeon), summing to 74 s.", "r²SCAN+SOC single point with band energies (10 atoms, 36 k-points, with a search for the band edges over many further k-points): 8 s on 16 vCPUs (AMD EPYC).", "Together these used 17 vCPU-minutes.", "Of these, the runs added for a study of the band edges with spin–orbit coupling (methods run: r²SCAN, r²SCAN+SOC) used 13 vCPU-minutes.", "A calculation may also rest on runs that weren't added for it."]}}